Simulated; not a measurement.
{"formula": "Cr2GaC", "space_group": "R-3m", "property": "optical response and colour of a metal", "method": {"name": "r²SCAN", "program": "dft", "known_error": "In our tests on 21 metals, its reflectance near 633 nm missed the measured one by 4 percentage points in the median, but by 19 to 28 in copper, TiN and AuAl₂, and in an earlier test by 38 in VN."}, "notes": ["The spectrum is that of independent particles, without local fields or spin–orbit coupling. The free electrons' damping isn't calculated, but taken as 0.1 eV. The transitions between bands are smeared by 0.1 eV, and their lifetimes, which would smooth peaks and dips, are left out.", "A reflectance is a flat surface's at normal incidence, and the colour is that of its mirror reflection in daylight. They and ε are means over polarisations. The film is free-standing and has that mean ε, and the sunlight is AM1.5G. The sphere is far smaller than the wavelength, and a value for a range is a mean over photon energy.", "These are the figures of the magnetic order that is given, and can change much with that order. The plasma energy and colour can be far off if the moments are false.", "The lowest plasmon is taken as the first energy at which ε₁ rises through zero with an ε₂ under 2, or under 5 if that zero is sharp. The strongest peak of energy loss can lie far higher. Over 8 eV ε₁ often grazes zero, so the plasmon can be many eV wide, and another zero could have counted. Its energy hasn't been tested against measurement.", "The remaining notes are on the crystal's structure and ground state.", "r²SCAN puts the magnetic metals Cr, Fe and Co too low in energy beside many of their compounds, so one that has been made can seem unstable, most of all where that element is among its competing phases.", "r²SCAN can give a metal moments that are too large, or that the real one lacks, and can choose the wrong order."], "caution": "The crystal's structure or ground state is in some doubt; see the notes after the results.", "values": {"unscreened_plasma_energy_of_free_electrons_eV": 2.31, "least_unscreened_plasma_energy_over_polarisations_eV": 1.35, "polarisation_of_plasmon_and_onset": "across c", "lowest_plasmon_eV": 13.58, "interband_onset_eV": null, "reflectance_percent": {"450 nm": 47, "550 nm": 51, "633 nm": 56, "650 nm": 57}, "permittivity_at_633_nm": {"ε1": 2.2, "ε2": 25}, "interband_ε2": {"0.5 eV": 34, "0.75 eV": 38, "1 eV": 35, "1.25 eV": 29, "1.5 eV": 34, "2 eV": 24, "3 eV": 16, "5 eV": 13}, "colour_CIELAB": {"L*": 77, "a*": 2, "b*": 4, "C*": 5}, "sunlight_absorbed_by_an_opaque_piece_percent": 45, "daylight_through_a_10_nm_film_percent": 23, "width_of_hyperbolic_range_eV": 0.0, "absorption_of_a_small_sphere_in_water_um2_per_um3": {"400 to 700 nm": 13, "700 to 1350 nm": 3.7}, "mean_interband_ε2_from_800_to_2500_nm": 34}, "structure": {"cell": {"a": 2.957, "c": 18.862}, "sites": [["Cr", "6c", 0, 0, 0.2223], ["Ga", "3a", 0, 0, 0], ["C", "3b", 0, 0, 0.5]], "relaxed_in": "r²SCAN", "starting_structure": "a calculated one from the Alexandria database"}, "ground_state": {"method": "r²SCAN", "program": "dft", "energy_above_hull_meV_per_atom": 21, "magnetic_order": "antiferromagnetic"}, "notes_on_the_results": {"notes": ["The free electrons' plasma energy is 2.31 eV (2.7 across c and 1.4 along c). The plasmon is given for light polarised across c, where the crystal conducts best. That polarisation's ε₁ first rises through zero at 0.33 eV, but with an ε₂ of 49 that is too damped to count as a plasmon. The lowest zero that is sharp, or has little loss, is the plasmon at 13.58 eV.", "Up to 8 eV, the mean ε₂ of the transitions between bands has local peaks of 40 at 0.8 eV, 35 at 1.4 eV and 16 at 4.7 eV. For light polarised across c, the ε₂ of the transitions between bands is already over 1 at 0.3 eV, the lowest energy that is looked at, so no onset is given. A clear window, in which it stays under 1 just above the plasmon, is looked for only where the plasmon lies under 5 eV.", "At 633 nm, by axis, ε is 4.2 + 28i across c and −1.8 + 19i along c. Depending on the polarisation, it reflects 57% across c and 55% along c, a contrast of 2 points.", "Between 0.5 and 5 eV, a small sphere of it in water absorbs with its most prominent peak at 4.01 eV, where its cross-section for each volume is 37 μm² per μm³ and ε is −1.0 + 9.6i for the polarisation that absorbs most. The sphere's plasmon needs ε₁ near −3.5 and a small ε₂.", "From 1.66 eV to 2.02 eV, ε₁ is negative for one polarisation and positive for another, and that is the widest of several such stretches. But to count as hyperbolic it has to be larger in size than ε₂ in both, and no such range is 0.05 eV wide. Within that stretch it comes nearest at 1.84 eV, where ε is 8.8 + 26i across c and −6.6 + 25i along c.", "The remaining notes are on the crystal's structure and ground state.", "The crystal lies 21 meV per atom above another structure of this formula, one from the Materials Project in space group P6_3/mmc."]}, "run_times": {"this_property": ["r²SCAN single point with independent-particle optics (8 atoms, 1,323 k-points, 98 bands, k·p interpolation between the k-points, spin-polarised): 42 s on 16 vCPUs (AMD EPYC)."]}}